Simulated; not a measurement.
{"formula": "RbPO3", "space_group": "Pnma", "property": "electric field gradients and quadrupole couplings", "method": {"name": "r²SCAN", "program": "dft", "known_error": "In our tests on 74 crystals, 83 quadrupole couplings of various elements lay typically 10% from the measured ones, and within 25% four times in five, though small ones can be far off."}, "notes": ["The gradients are for atoms at rest. Vzz is the tensor's principal value of largest size. A coupling is the size of eQVzz/h, for the isotope's tabulated quadrupole moment Q (Stone, IAEA, INDC(NDS)-0833, 2021). A site's number counts its element's sites in the structure's order.", "The remaining notes are on the crystal's structure and ground state.", "A real form can lie above another if it is made at high pressure or temperature. DFT can also misrank two forms, as r²SCAN puts rutile above anatase, and hcp Co above bcc.", "The gap in r²SCAN is typically 20 to 30% too narrow, by our tests."], "structure": {"cell": {"a": 4.524, "b": 6.114, "c": 12.796}, "sites": [["Rb", "4c", 0.2228, 0.25, 0.0948], ["P", "4c", 0.3286, 0.25, 0.8248], ["O", "4c", 0.1718, 0.25, 0.7115], ["O", "8d", 0.229, 0.54, 0.3798]], "relaxed_in": "r²SCAN", "starting_structure": "a calculated one from the Materials Project"}, "values": {"sites": {"Rb": {"Vzz_1e21_V_per_m2": 5.19, "asymmetry": 0.58, "Vzz_axis": "along c", "isotope": "87Rb", "quadrupole_coupling_size_MHz": 16.8, "highest_NQR_line_MHz": 8.85}, "P": {"Vzz_1e21_V_per_m2": -8.51, "asymmetry": 0.55}, "O1": {"Vzz_1e21_V_per_m2": 13.3, "asymmetry": 0.51, "isotope": "17O", "quadrupole_coupling_size_MHz": 8.25, "highest_NQR_line_MHz": 2.36}, "O2": {"Vzz_1e21_V_per_m2": 7.63, "asymmetry": 0.15, "isotope": "17O", "quadrupole_coupling_size_MHz": 4.72, "highest_NQR_line_MHz": 1.41}}}, "ground_state": {"method": "r²SCAN", "program": "dft", "energy_above_hull_meV_per_atom": 12, "magnetic_order": "none"}, "notes_on_the_results": {"notes": ["The remaining notes are on the crystal's structure and ground state.", "The crystal lies 12 meV per atom above another structure of this formula, a measured one (COD 2310557) in space group P2_1/c."]}, "run_times": {"this_property": ["r²SCAN single point with electric field gradients (20 atoms, 96 k-points): 20 s on 4 vCPUs (AMD EPYC)."]}}